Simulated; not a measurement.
{"formula": "KB5O6(OH)4·2H2O", "space_group": "Aea2", "property": "Bader charges", "method": {"name": "r²SCAN+rVV10, with Bader's analysis of the density", "program": "our DFT code", "known_error": "In our tests on over 100 crystals, our DFT code's and VASP's mean charges of an element differed by 0.01 e in the median, and by about 0.3 e at most, in perchlorates, where our DFT code's match a calculation with all the electrons."}, "notes": ["Sites are numbered by element in the order of the structure's list, and are given only where an element's atoms differ by 0.05 e or more.", "A Bader charge is not an oxidation state: in a salt it's usually smaller, and in an alloy it also counts how the atoms share the space.", "Our own script averages the atoms' charges, and gives any maximum of the density on a bond between two like atoms of a non-metal or metalloid to those atoms.", "The remaining notes are on the crystal's structure and ground state.", "The gap in r²SCAN+rVV10 is typically 20 to 30% too narrow, by our tests."], "caution": "The crystal's structure or ground state is in some doubt; see the notes after the results.", "values": {"mean_charges_e": {"K": 0.9, "H": 0.64, "B": 2.43, "O": -1.51}, "charges_of_unlike_sites_e": {"O1": -1.25, "O2": -1.62, "O3": -1.62, "O4": -1.48, "O5": -1.64, "O6": -1.47}, "mean_basin_volumes_Å3": {"K": 20.0, "H": 1.7, "B": 1.5, "O": 18.0}}, "structure": {"cell": {"a": 10.951, "b": 11.071, "c": 8.826}, "sites": [["K", "4a", 0, 0, -0.0017], ["H", "8b", 0.0119, 0.2427, 0.2699], ["H", "8b", 0.0237, 0.3566, 0.1639], ["H", "8b", 0.1609, 0.1721, 0.7295], ["H", "8b", 0.251, 0.3147, 0.1442], ["B", "4a", 0, 0, 0.4025], ["B", "8b", 0.1909, 0.0949, 0.3071], ["B", "8b", 0.2067, 0.4454, 0.9996], ["O", "8b", 0.0145, 0.1736, 0.7571], ["O", "8b", 0.0672, 0.0855, 0.3051], ["O", "8b", 0.0836, 0.4305, 1.0003], ["O", "8b", 0.215, 0.3851, 0.5917], ["O", "8b", 0.2379, 0.0268, 0.9031], ["O", "8b", 0.2486, 0.1742, 0.2135]], "relaxed_in": "r²SCAN+rVV10", "starting_structure": "a calculated one from the Materials Project"}, "ground_state": {"method": "r²SCAN+rVV10", "program": "our DFT code", "energy_above_hull_meV_per_atom": 6, "magnetic_order": "none"}, "notes_on_the_results": {"notes": ["The basins leave out 4% of the cell, where the density is under 0.001 electrons per bohr³.", "The remaining notes are on the crystal's structure and ground state.", "Learned potentials relaxed some other structures of this formula and put them higher, and DFT didn't calculate them, so one may still be lower."]}, "run_times": {"this_property": ["Our DFT code, r²SCAN+rVV10 single point with Bader charges (52 atoms, 96 k-points): 33 s on 16 vCPUs (AMD EPYC)."]}}